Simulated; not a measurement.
{"formula": "MoAl", "space_group": "P4/nmm", "property": "plasma frequency and Fermi velocity", "method": {"name": "r²SCAN", "program": "The DFT code and BoltzTraP2 26.3.1", "known_error": "In our tests on 28 metals, its plasma frequencies missed the measured ones by 13% in the median and were mostly too high, most of all in the magnets Fe and FeSn, at 1.7 and 2.6 times the measured."}, "notes": ["BoltzTraP2 interpolated the bands from 300 irreducible k-points. The sums over the Fermi surface are at 300 K, without spin–orbit coupling. The plasma frequency is Drude's, unscreened. All electrons are taken to have one mean free path λ, which isn't calculated. Correlations that make electrons heavier are left out."], "values": {"plasma_frequency_eV": 4.64, "rms_fermi_velocity_1e5_m_per_s": 5.4, "resistivity_times_mean_free_path_1e-16_ohm_m2": 13.0, "lowest_plasma_frequency_eV": 3.38, "highest_plasma_frequency_eV": 5.16, "resistivity_times_mean_free_path_along_best_axis_1e-16_ohm_m2": 10.8, "resistivity_times_mean_free_path_along_worst_axis_1e-16_ohm_m2": 22.0}, "structure": {"origin_choice": 2, "cell": {"a": 3.215, "c": 5.894}, "sites": [["Mo", "2c", 0.25, 0.25, 0.1161], ["Al", "2c", 0.25, 0.25, 0.6267]], "relaxed_in": "r²SCAN", "starting_structure": "a calculated one from the Alexandria database"}, "ground_state": {"method": "r²SCAN", "program": "dft", "energy_above_hull_meV_per_atom": 67, "magnetic_order": "none"}, "notes_on_the_results": {"notes": ["The plasma frequency is 5.16 eV in the ab plane and 3.38 along c, with a root mean square of 4.64. On their own k-mesh, these sums have 0.43 states per eV and atom at the Fermi level.", "The resistivity times λ is 10.8 × 10⁻¹⁶ Ω m² in the ab plane and 22.0 along c, with a harmonic mean of 13.0."]}, "run_times": {"this_property": ["r²SCAN single point with band energies, 3 runs (4 atoms, 720 k-points): from 6 s (bands at 126 k-points) to 8 s (bands at 320 k-points) on 4 vCPUs (AMD EPYC), summing to 21 s.", "BoltzTraP2, band interpolation and Boltzmann transport, 2 runs (4 atoms, 7 bands): 7 s (126 irreducible k-points) and 8 s (300 irreducible k-points) on 4 vCPUs (AMD EPYC).", "Together these used 2.4 vCPU-minutes."]}}